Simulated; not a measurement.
{"series": "the passivants of one O vacancy (at O124, a vacancy of O) in a stack of amorphous SiO₂ on β-Ga₂O₃(-201), by the passivant", "what_changes": "the passivant", "about": "These values are gathered from the members' own records, and the series may have further members that aren't given here. A pair of members is compared in the methods that have both. The methods disagree on it if two put it in opposite orders, each by more than any stated margin, and it's otherwise too close to tell if one is within that margin. Signs are counted likewise. A percentage is null where the mean size is within the margin. Agreement between methods doesn't show that they're right.", "quantities": [{"quantity": "the binding energy against the free atoms or radicals, in eV, with the Fermi level at mid-gap in β-Ga₂O₃", "methods_and_checks": ["Plane-wave PAW DFT, with waves that fade out about a cutoff of 510 eV and end at 561, the one k-point (¼, ¼, ¼) and 0.01 eV of Gaussian smearing. The meta-GGA r²SCAN and the screened hybrid HSE06 each relaxed all the atoms, at a fixed lattice. The learned potential PET-MAD proposed the forms. Each defect is in its lowest held charge, and a group such as OH is whole unless a note says otherwise. A layer's band edges are calculated apart, in the same functional on a k-mesh, and lined up by the potential at its inner atoms. They are the bulk material's, and lack a thin layer's confinement, though a monolayer's are those of the lone sheet. A crystal's have r²SCAN's shift from spin–orbit coupling, which nothing else has, and a glass's lie in the tails of its bands. Against 10 measured activation energies of H₂'s reaction with dangling bonds and of the H's loss, with zero-point terms, HSE06 was 0.35 eV off on average (16% of their size). That missed our marks, but beat predicting no change between like cases. The others' mean misses were: HISS 0.36 eV (17%), r²SCAN 0.39 eV (18%). At the Si and Ge of a channel, its barriers counted from H₂ in the gas were on average 0.33 eV too low (21%), and its energies to free an H atom 0.48 eV too high (18%). Some of the measured barriers count from H₂ dissolved in the oxide, which could move that first error by 0.1 eV (6%) either way. Those are all in Si, SiGe, SiC or SiO₂, and no other material's, passivant's or step's energy was checked. r²SCAN's anharmonic X–H stretches were on average 2.6% from 12 measured ones, some of them on free surfaces. That failed our check, as it did no better between like cases than predicting no change. Against 10 measured levels of dangling bonds at Si and SiC under SiO₂, HSE06 was 0.58 eV off on average (28% of the gap). That failed our check, as it did no better between like cases than predicting no change. On Si its +1/0 levels were on average 0.31 eV too low (28%), and its 0/−1 levels 0.13 eV too high (12%). On SiC those of a C adatom over a second-layer C, which may not be the measured centre, were 2.01 eV too high (62%). Against 46 measured levels of main-group defects in bulk crystals, placed in the middle of such stacks' channels, HSE06 gave a value for 43, and was 0.13 eV off on average (7% of the gap). That missed our marks, but beat predicting no change between like cases. Against 24 measured levels of transition metals placed likewise, HSE06 was 0.18 eV off on average (13% of the gap). That passed our check. Against 9 measured levels in insulators, which are less surely assigned, HSE06 gave a value for 7, and was 0.54 eV off on average (8% of the insulator's calculated gap), mostly too low. That missed our marks, but beat predicting no change between like cases. Against 36 measured valence offsets at insulators, HSE06 was 0.73 eV off on average (36% of their size), mostly too low. That missed our marks, but beat predicting no change between like cases. HSE06's isotropic hyperfine couplings were a median of 22% from 9 measured ones. That missed our marks, but beat predicting no change between like cases. For amorphous SiO₂ on β-Ga₂O₃(-201), the HSE06 barrier for holes from β-Ga₂O₃ into amorphous SiO₂, as a mean over its interfaces, is 0.39 eV (39%) under the median of 3 laboratories' measurements, which span 0.8 eV. On amorphous SiO₂ on β-Ga₂O₃(-201): In HSE06 the clean stack has filled states on O up to 0.4 eV over the crystal's valence edge, which can take a hole from a defect."], "members": [{"member": "2 F", "note": "At mid-gap HSE06 has the charge +2 when bare, and 0 with the passivant.", "HSE06": 8.04, "r²SCAN": 9.15}, {"member": "2 H", "note": "At mid-gap HSE06 has the charge +2 when bare, and +2 with the passivant. In HSE06's charge +4 the passivant has left the vacancy's neighbours, and bonds only to O138 and O137. That charge's energies and levels are those of the open vacancy with the passivant beside it. In HSE06's charge +3 the passivant has left the vacancy's neighbours, and bonds only to O138 and O137. That charge's energies and levels are those of the open vacancy with the passivant beside it. With the passivant: In HSE06 these atoms have left their sites in the clean stack, by up to 1.8 Å: in charge +4 and +3, Si165; in charge +2 and +1, Si165 and O227. The energies and levels of such a charge include that rearrangement.", "HSE06": 5.49, "r²SCAN": 5.63}, {"member": "Cl", "note": "At mid-gap HSE06 has the charge +2 when bare, and +1 with the passivant.", "HSE06": 2.49, "r²SCAN": 3.04}, {"member": "F", "note": "At mid-gap HSE06 has the charge +2 when bare, and +1 with the passivant.", "HSE06": 5.21, "r²SCAN": 5.8}, {"member": "H", "note": "At mid-gap HSE06 has the charge +2 when bare, and +3 with the passivant. In HSE06's charge +3 the passivant has left the vacancy's neighbours, and bonds only to O137. That charge's energies and levels are those of the open vacancy with the passivant beside it. In HSE06's charge +2 the passivant has left the vacancy's neighbours, and bonds only to O137. That charge's energies and levels are those of the open vacancy with the passivant beside it.", "HSE06": 2.74, "r²SCAN": 2.72}, {"member": "N", "note": "At mid-gap HSE06 has the charge +2 when bare, and −1 with the passivant. In HSE06's charge +5 the passivant has left the vacancy's neighbours, and bonds only to O116. The vacancy has itself moved or spread, so that charge's energies and levels include a rearrangement, which the bare defect's may lack. In HSE06's charge +4 the passivant has left the vacancy's neighbours, and bonds only to O116. The vacancy has itself moved or spread, so that charge's energies and levels include a rearrangement, which the bare defect's may lack. In HSE06's charge +3 the passivated vacancy has moved or spread, by the test that the bare one has. Such a charge's energies and levels include that rearrangement. With the passivant: In HSE06 these atoms have left their sites in the clean stack, by up to 5.6 Å: in charge +5 and +4, O116, O125 and Si165; in charge +3, N250, O125 and Si165; in charge +2 and +1, O116. The energies and levels of such a charge include that rearrangement. With the passivant: In charge +1 the atoms ended in different forms in HSE06 and r²SCAN, so part of their difference is one of structure. With the passivant: In HSE06's charge +5 and +4 the stack has rebonded well beyond the defect, and an atom over 5 Å away has moved by over 1 Å. Its energy and levels include that rearrangement. ", "HSE06": 3.51, "r²SCAN": 4.51}, {"member": "NH", "note": "At mid-gap HSE06 has the charge +2 when bare, and 0 with the passivant. In HSE06's charge +6 the group has come apart, as H251 has left it. In HSE06's charge +6 the passivant has left the vacancy's neighbours, and bonds only to O138 and O137. That charge's energies and levels are those of the open vacancy with the passivant beside it. In HSE06's charge +5 the group has come apart, as H251 has left it. In HSE06's charge +5 the passivant has left the vacancy's neighbours, and bonds only to O138 and O137. The vacancy has itself moved or spread, so that charge's energies and levels include a rearrangement, which the bare defect's may lack. In HSE06's charge +4 the group has come apart, as H251 has left it. In HSE06's charge +3 the group has come apart, as H251 has left it. In HSE06's charge +2 the group has come apart, as H251 has left it. In HSE06's charge +1 the group has come apart, as H251 has left it. In HSE06's charge 0 the group has come apart, as H251 has left it. With the passivant: In HSE06 these atoms have left their sites in the clean stack, by up to 2.5 Å: in charge +6 and +5, O138 and Si165. The energies and levels of such a charge include that rearrangement. With the passivant: In HSE06 the far atoms' potential fits the model of charge +6 and +5 poorly, so its correction is less sure.", "HSE06": 4.18, "r²SCAN": 4.92}], "agreement": {"margin": 0.05, "all methods": {"on_each_member's_sign": {"agree": 7, "disagree": 0}, "on_each_pair's_order": {"agree": 19, "disagree": 2}}, "r²SCAN against HSE06": {"on_each_member's_sign": {"agree": 7, "disagree": 0}, "on_each_pair's_order": {"agree": 19, "disagree": 2}, "mean_difference": 0.587, "mean_absolute_difference_as_percent_of_the_mean_size": 13.1, "mean_absolute_difference_in_changes_between_members_as_percent_of_their_mean_size": 22.2}}}, {"quantity": "the energy that passivation takes up, in eV, with atoms exchanged with their elements and the Fermi level at mid-gap in β-Ga₂O₃"}, {"quantity": "the level +1/0 with the passivant, in eV over the valence edge of β-Ga₂O₃"}, {"quantity": "the level +4/+3 with the passivant, in eV over the valence edge of β-Ga₂O₃"}, {"quantity": "the level +3/+2 with the passivant, in eV over the valence edge of β-Ga₂O₃"}, {"quantity": "the level +2/+1 with the passivant, in eV over the valence edge of β-Ga₂O₃"}, {"quantity": "the level +3/+1 with the passivant, in eV over the valence edge of β-Ga₂O₃"}, {"quantity": "the level +5/+4 with the passivant, in eV over the valence edge of β-Ga₂O₃"}]}